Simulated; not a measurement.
{"material": "amorphous Al₀.₉Ca₀.₁O₁.₄₅ on GaN", "family": "amorphous insulators on GaN and silicon carbide", "design": {"channel": "GaN", "host": "Al", "guest": "Ca", "share": 0.1, "nitrogen": 0}, "what": "one cell of amorphous Al₀.₉Ca₀.₁O₁.₄₅", "formula": "Al46Ca5O74", "method": "Quenched from the melt with the learned potential PET-MAD, which also gave the vibrations, and relaxed with its cell in r²SCAN (our DFT code). The gap with vibrations is from one snapshot, so its difference from the gap at rest is noisy. A gap is at Γ. It passes over one filled level for every 20 anions, and up to as many empty ones that are spread over fewer than ten atoms. Our DFT code is version 0.2.0, and VASP is version 6.6.1, in our patched build r10. PET-MAD gives forces in two ways, as the gradient of its energy and by a quicker direct prediction, which needn't agree with it. This cell was quenched with the gradient, and the glasses in the method's own check against measurements with the direct forces. The optical permittivity is from r²SCAN in VASP.", "check_against_measurements": {"summary": "Barriers for holes were compared with 18 photoemission values from three groups, mostly of simple oxides on GaN. A change of insulator within one group's values was 0.63 eV off, against 1.03 eV for predicting no change, but among the metal oxides alone it was hardly better than predicting no change. Barriers for electrons failed the same check (1.6 eV off, no better than no change), and oxynitrides, the interface's own dipole and the other properties are unchecked.", "properties": {"barrier for holes": {"bar": "missed, with an error in a change of 0.63 eV, where 0.5 was allowed and predicting no change gives 1.03", "least_change_taken_as_resolved": "0.65 eV"}}, "failed": {"barrier for electrons": "an error in a change of 1.63 eV, against a bar of 0.50 and 1.60 for predicting no change"}}, "known_limit": "Against 12 measured cases on GaN and SiC, ten of this method's conduction edges were within about 0.8 eV, as often high as low. MgO's was about 3 eV too low, and that of an oxide of Al and Ti 1.5 eV too high. So a change in the barrier for electrons between insulators was no better than predicting none.", "caveats": ["By our own rule, a cell is partly crystallised if its cations' strongest Bragg peak is over half a perfect crystal's. Glassy ones have 0.15 to 0.4 of it, and some lie between.", "The hybrid's gaps of these glasses can miss those of real films by about 2 eV either way. Silica's is 9.9 eV against a measured 8.9 (Afanas'ev and Stesmans, 2000), and MgO's barriers on GaN are 2.3 eV for holes and 0.1 for electrons, against a measured 1.2 and 2.8 (Supardan and colleagues, 2019)."], "quench_ps": 14.1, "partly_crystallised": false, "density_g_cm3": 2.987, "optical_permittivity_zz": 2.739, "gap_ev": {"r2scan": 4.061, "hse06": 5.156, "dielectric_dependent_pbe0": 7.041, "dielectric_dependent_pbe0_with_vibrations": 6.822}, "cations": {"Al": {"anions_around": 4.391, "median_bond_angstrom": 1.795}, "Ca": {"anions_around": 6.2, "median_bond_angstrom": 2.424}}, "largest_force_left_ev_angstrom": 0.032, "structure_from_learned_potential": {"lattice_angstrom": [[11.373, 0.0, 0.0], [0.0, 11.373, 0.0], [0.0, 0.0, 11.373]], "sites_fractional": [["Ca", 0.358, 0.5408, 0.9071], ["O", 0.807, 0.1736, 0.7235], ["O", 0.3092, 0.8769, 0.3441], ["O", 0.5552, 0.1007, 0.1781], ["O", 0.2968, 0.015, 0.1251], ["O", 0.664, 0.8569, 0.637], ["O", 0.1697, 0.8869, 0.6853], ["Al", 0.9473, 0.9543, 0.4108], ["O", 0.393, 0.6142, 0.3493], ["Ca", 0.5789, 0.9032, 0.8039], ["O", 0.9012, 0.2624, 0.4912], ["O", 0.6235, 0.0296, 0.9466], ["O", 0.1067, 0.6312, 0.6021], ["O", 0.1362, 0.8234, 0.1655], ["Al", 0.1665, 0.9997, 0.82], ["O", 0.4614, 0.7726, 0.9218], ["Al", 0.3121, 0.892, 0.6211], ["Al", 0.5363, 0.1456, 0.8854], ["Ca", 0.8575, 0.0827, 0.8945], ["Al", 0.9406, 0.9279, 0.1239], ["O", 0.0322, 0.8182, 0.4383], ["Al", 0.4055, 0.6138, 0.1942], ["Al", 0.2815, 0.3748, 0.185], ["Al", 0.8671, 0.7294, 0.935], ["Al", 0.3085, 0.2358, 0.4118], ["Ca", 0.5283, 0.6476, 0.6133], ["Al", 0.0488, 0.7607, 0.2893], ["O", 0.9208, 0.8009, 0.6425], ["O", 0.7941, 0.9733, 0.452], ["Al", 0.773, 0.3521, 0.0089], ["Al", 0.1192, 0.1372, 0.5906], ["Al", 0.412, 0.9935, 0.4022], ["O", 0.1803, 0.4861, 0.7927], ["O", 0.7466, 0.4435, 0.8755], ["Al", 0.9063, 0.2648, 0.6524], ["Al", 0.0191, 0.2521, 0.377], ["Al", 0.6584, 0.1975, 0.6815], ["O", 0.3911, 0.2572, 0.5404], ["O", 0.2114, 0.8692, 0.9202], ["O", 0.8088, 0.0124, 0.1073], ["Al", 0.6513, 0.0075, 0.0985], ["O", 0.6056, 0.3424, 0.6587], ["Al", 0.6663, 0.8803, 0.4809], ["O", 0.43, 0.3045, 0.1759], ["Al", 0.0751, 0.5283, 0.8982], ["O", 0.4904, 0.5049, 0.7451], ["Al", 0.6799, 0.7119, 0.1664], ["O", 0.7487, 0.6172, 0.2671], ["O", 0.3598, 0.0207, 0.5458], ["O", 0.131, 0.4392, 0.1877], ["Al", 0.0132, 0.367, 0.1053], ["Al", 0.8912, 0.1527, 0.1769], ["O", 0.3511, 0.7632, 0.5441], ["Al", 0.7774, 0.7715, 0.6977], ["Al", 0.3823, 0.1503, 0.6596], ["O", 0.3384, 0.5058, 0.1178], ["O", 0.5712, 0.3129, 0.3537], ["O", 0.796, 0.6818, 0.0654], ["O", 0.9879, 0.6236, 0.2384], ["Al", 0.1704, 0.1043, 0.0763], ["O", 0.4389, 0.187, 0.9945], ["O", 0.0246, 0.4216, 0.405], ["Al", 0.9965, 0.7059, 0.5413], ["Al", 0.3917, 0.1485, 0.1585], ["O", 0.7473, 0.4526, 0.4586], ["O", 0.9885, 0.2689, 0.2234], ["O", 0.9327, 0.602, 0.8599], ["O", 0.7758, 0.8132, 0.8469], ["Al", 0.7948, 0.1378, 0.4243], ["Al", 0.4341, 0.3915, 0.6452], ["O", 0.3645, 0.7638, 0.1467], ["O", 0.1695, 0.6595, 0.3483], ["O", 0.3884, 0.91, 0.7533], ["O", 0.5138, 0.4685, 0.5084], ["O", 0.8975, 0.6068, 0.4779], ["Al", 0.8996, 0.444, 0.5003], ["O", 0.5305, 0.1047, 0.7282], ["O", 0.5462, 0.6448, 0.1331], ["Al", 0.4941, 0.7785, 0.0658], ["O", 0.6842, 0.1933, 0.5225], ["Al", 0.5932, 0.4075, 0.8205], ["O", 0.89, 0.4225, 0.6602], ["O", 0.8699, 0.231, 0.0315], ["Al", 0.8615, 0.5806, 0.1667], ["O", 0.0086, 0.9899, 0.8018], ["O", 0.7624, 0.1802, 0.2748], ["O", 0.9485, 0.0988, 0.3471], ["Al", 0.299, 0.7304, 0.4063], ["O", 0.1418, 0.6374, 0.9811], ["Al", 0.5065, 0.3238, 0.0453], ["O", 0.6362, 0.2571, 0.8625], ["O", 0.6658, 0.7245, 0.4565], ["Al", 0.3798, 0.4805, 0.4355], ["O", 0.0202, 0.0202, 0.5505], ["O", 0.2301, 0.106, 0.7007], ["Al", 0.8285, 0.5199, 0.768], ["O", 0.0265, 0.056, 0.1163], ["O", 0.0501, 0.2381, 0.6823], ["O", 0.6184, 0.8532, 0.1248], ["O", 0.9698, 0.8258, 0.006], ["O", 0.2322, 0.2293, 0.1408], ["O", 0.8728, 0.4474, 0.099], ["O", 0.3671, 0.1217, 0.3231], ["O", 0.3119, 0.4915, 0.5779], ["Al", 0.2767, 0.8819, 0.1942], ["Al", 0.6218, 0.2371, 0.2371], ["O", 0.0599, 0.3878, 0.9606], ["Al", 0.2251, 0.5786, 0.6756], ["Al", 0.6259, 0.3512, 0.4888], ["O", 0.3804, 0.2856, 0.7536], ["Al", 0.0189, 0.919, 0.6678], ["O", 0.7416, 0.6224, 0.6934], ["O", 0.9308, 0.8666, 0.2628], ["O", 0.2975, 0.3813, 0.3484], ["Al", 0.3297, 0.8016, 0.8424], ["O", 0.6525, 0.317, 0.1023], ["O", 0.551, 0.9395, 0.405], ["Ca", 0.1866, 0.2824, 0.8242], ["Al", 0.1212, 0.7813, 0.0115], ["Al", 0.0923, 0.5242, 0.3084], ["O", 0.3089, 0.6751, 0.7643], ["O", 0.1748, 0.1109, 0.9263], ["Al", 0.7504, 0.6053, 0.4226], ["O", 0.1558, 0.2039, 0.4508], ["O", 0.5135, 0.4384, 0.952]]}, "structure_after_r2scan": {"lattice_angstrom": [[11.292, -0.106, -0.05], [-0.106, 11.302, -0.055], [-0.05, -0.055, 11.441]], "sites_fractional": [["Ca", 0.3609, 0.5455, 0.9076], ["O", 0.8051, 0.1753, 0.7242], ["O", 0.3075, 0.8782, 0.3467], ["O", 0.554, 0.1006, 0.1775], ["O", 0.2978, 0.0132, 0.124], ["O", 0.6622, 0.8568, 0.6372], ["O", 0.1689, 0.8877, 0.6846], ["Al", 0.9473, 0.9533, 0.4088], ["O", 0.3936, 0.6143, 0.3521], ["Ca", 0.5795, 0.9003, 0.8074], ["O", 0.9015, 0.2605, 0.4907], ["O", 0.6271, 0.0289, 0.9491], ["O", 0.1062, 0.631, 0.6019], ["O", 0.1342, 0.8231, 0.1661], ["Al", 0.1659, 0.9999, 0.8195], ["O", 0.4573, 0.774, 0.9264], ["Al", 0.3129, 0.893, 0.6239], ["Al", 0.5434, 0.1473, 0.891], ["Ca", 0.8591, 0.0803, 0.8945], ["Al", 0.9406, 0.9261, 0.1247], ["O", 0.0336, 0.8186, 0.4365], ["Al", 0.4036, 0.6133, 0.1973], ["Al", 0.2808, 0.3738, 0.1854], ["Al", 0.8652, 0.7279, 0.9336], ["Al", 0.3101, 0.2355, 0.4123], ["Ca", 0.53, 0.6491, 0.6137], ["Al", 0.0474, 0.7591, 0.2884], ["O", 0.9197, 0.801, 0.6374], ["O", 0.7939, 0.9719, 0.4515], ["Al", 0.7636, 0.3445, 0.0], ["Al", 0.1198, 0.14, 0.5897], ["Al", 0.4124, 0.9946, 0.4054], ["O", 0.1805, 0.4863, 0.7923], ["O", 0.7478, 0.4494, 0.8717], ["Al", 0.907, 0.2656, 0.6514], ["Al", 0.0195, 0.2524, 0.3751], ["Al", 0.6598, 0.1915, 0.6706], ["O", 0.3915, 0.258, 0.5428], ["O", 0.2082, 0.8707, 0.919], ["O", 0.8093, 0.0117, 0.1105], ["Al", 0.6517, 0.0082, 0.1011], ["O", 0.6083, 0.3379, 0.6636], ["Al", 0.6654, 0.8779, 0.4809], ["O", 0.4312, 0.3052, 0.176], ["Al", 0.0764, 0.5281, 0.8984], ["O", 0.495, 0.5071, 0.7455], ["Al", 0.6802, 0.7119, 0.1651], ["O", 0.7474, 0.6159, 0.2645], ["O", 0.3643, 0.0218, 0.5495], ["O", 0.1299, 0.4369, 0.1857], ["Al", 0.0074, 0.3636, 0.1007], ["Al", 0.8891, 0.1514, 0.1767], ["O", 0.3525, 0.7655, 0.545], ["Al", 0.7776, 0.7723, 0.6958], ["Al", 0.3829, 0.1522, 0.6624], ["O", 0.3376, 0.5043, 0.1177], ["O", 0.5651, 0.3078, 0.3575], ["O", 0.7931, 0.6807, 0.063], ["O", 0.9858, 0.621, 0.2353], ["Al", 0.1712, 0.102, 0.0745], ["O", 0.4396, 0.1866, 0.9942], ["O", 0.0253, 0.4211, 0.4036], ["Al", 0.9982, 0.7062, 0.5388], ["Al", 0.392, 0.1485, 0.1585], ["O", 0.7473, 0.4496, 0.4561], ["O", 0.9866, 0.2693, 0.2229], ["O", 0.9354, 0.6044, 0.8578], ["O", 0.7762, 0.813, 0.8448], ["Al", 0.7956, 0.1358, 0.421], ["Al", 0.4348, 0.3932, 0.6464], ["O", 0.3623, 0.7634, 0.1513], ["O", 0.1685, 0.6593, 0.3474], ["O", 0.3874, 0.914, 0.7577], ["O", 0.5155, 0.467, 0.512], ["O", 0.898, 0.6065, 0.4736], ["Al", 0.9009, 0.4442, 0.4982], ["O", 0.5357, 0.1089, 0.7336], ["O", 0.5433, 0.6453, 0.134], ["Al", 0.4911, 0.7793, 0.0698], ["O", 0.6831, 0.1904, 0.5177], ["Al", 0.5944, 0.4094, 0.8227], ["O", 0.8911, 0.4237, 0.6571], ["O", 0.8685, 0.2297, 0.031], ["Al", 0.8576, 0.5771, 0.1622], ["O", 0.007, 0.9915, 0.7983], ["O", 0.7604, 0.1802, 0.2747], ["O", 0.9478, 0.0977, 0.3448], ["Al", 0.2991, 0.7309, 0.4078], ["O", 0.1472, 0.6384, 0.9804], ["Al", 0.5079, 0.3264, 0.0464], ["O", 0.6443, 0.2648, 0.8883], ["O", 0.6655, 0.7219, 0.456], ["Al", 0.3807, 0.4807, 0.4376], ["O", 0.0199, 0.0213, 0.5489], ["O", 0.23, 0.1079, 0.7003], ["Al", 0.8297, 0.5217, 0.7638], ["O", 0.0272, 0.0554, 0.1156], ["O", 0.0516, 0.2406, 0.6814], ["O", 0.6193, 0.8537, 0.1264], ["O", 0.9692, 0.8252, 0.0059], ["O", 0.2329, 0.2266, 0.1423], ["O", 0.8701, 0.4454, 0.0918], ["O", 0.367, 0.1206, 0.3247], ["O", 0.3131, 0.4928, 0.5786], ["Al", 0.2759, 0.8825, 0.1973], ["Al", 0.62, 0.2399, 0.2386], ["O", 0.0604, 0.3867, 0.9591], ["Al", 0.2243, 0.5783, 0.6754], ["Al", 0.6245, 0.3496, 0.4894], ["O", 0.3832, 0.2879, 0.7551], ["Al", 0.0182, 0.9204, 0.665], ["O", 0.7422, 0.6225, 0.6894], ["O", 0.9292, 0.8642, 0.2621], ["O", 0.2989, 0.38, 0.3485], ["Al", 0.3271, 0.8033, 0.844], ["O", 0.6528, 0.3236, 0.11], ["O", 0.5505, 0.9386, 0.4063], ["Ca", 0.1887, 0.2834, 0.8253], ["Al", 0.1207, 0.7818, 0.0122], ["Al", 0.0904, 0.5229, 0.3043], ["O", 0.3112, 0.6769, 0.7624], ["O", 0.1754, 0.1115, 0.9257], ["Al", 0.7495, 0.6031, 0.419], ["O", 0.1563, 0.2045, 0.4505], ["O", 0.5125, 0.4403, 0.9521]]}, "run_times": ["r²SCAN and HSE06 on the channel's crystal in our DFT code (4 atoms): 11 s on 16 vCPUs (Intel Xeon).", "melt and quench of the insulator on the channel with PET-MAD, 10 runs (302 atoms): 828 to 2,886 s each on 16 vCPUs (AMD EPYC, Intel Xeon).", "r²SCAN relaxation of the stack in our DFT code, 10 runs (392 atoms): 295 to 437 s each on 16 vCPUs (AMD EPYC, Intel Xeon).", "melt, quench and vibrations of the glass with PET-MAD, on its energy's gradient, 6 runs (125 atoms): 2,494 to 4,776 s each on 4 vCPUs (AMD EPYC, Intel Xeon).", "r²SCAN relaxation of the glass in our DFT code, 6 runs (125 atoms): 129 to 292 s each on 16 vCPUs (AMD EPYC, Intel Xeon).", "levels of the glass in our DFT code, once with HSE06 and twice with dielectric-dependent PBE0, 6 runs (125 atoms): 138 to 217 s each on 16 vCPUs (AMD EPYC)."]}